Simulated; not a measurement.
{"formula": "Ti11Ir4Zn9", "space_group": "Cmmm", "property": "relaxed structure and formation energy", "method": {"name": "r²SCAN", "program": "dft", "known_error": "On alloys and other crystals with few anions or none in our tests, it missed measured formation enthalpies by 0.05 eV per atom and volumes by 1.5% on average. Its competing phases and elements may have used any of our builds. Put on one zero, their energies agreed within 0.13 meV per atom in nine of ten, but about one magnetic run in fifty ended in another state."}, "notes": ["A learned potential took the relaxation's first steps, and DFT finished it. No distortion of lower symmetry was looked for, except any that an order of spins or orbitals brings, so the crystal may be unstable against one.", "The values with spin–orbit coupling rest on a further run, with no atom moved and the spins started along c. All the others leave it out.", "The hull is built from a list of measured and predicted phases of these elements, in the same method. Most of those were relaxed by a learned potential and then loosely by DFT, which in a few left the potential's cell as it was.", "In our tests the cohesive energies of 22 transition metals missed by 0.4 eV per atom on average, and a compound carries its elements' errors in proportion.", "The states at the Fermi level are averaged over about 0.1 eV.", "A label such as Ti1 counts that element's sites, in the structure's order.", "The formation energy is relative to ω-Ti (lower in r²SCAN than its usual form), fcc Ir and hcp Zn.", "Our list of phases has no other structure of this formula, so none was compared.", "r²SCAN can give a metal moments that are too large, or that the real one lacks, and can choose the wrong order."], "values": {"formation_energy_eV_per_atom": -0.482, "energy_above_hull_meV_per_atom": 45, "cohesive_energy_eV_per_atom": 4.37, "band_gap_eV": 0.0, "states_at_fermi_level_per_eV_per_atom": 0.44, "unenhanced_sommerfeld_coefficient_mJ_per_K2_per_mol_of_atoms": 1.04, "density_g_per_cm3": 8.35, "volume_Å3_per_atom": 15.61, "magnetic_order": "ferromagnetic", "kind_of_order_is_decided_in_this_method": true, "net_moment_μB_per_formula_unit": 2.93, "formation_energy_with_spin_orbit_eV_per_atom": -0.482, "band_gap_with_spin_orbit_eV": 0.0, "states_at_fermi_level_with_spin_orbit_per_eV_per_atom": 0.45, "dimensions_of_bonding": 3, "is_polar": false, "nearest_neighbours_Å": {"Ti–Ir": 2.51, "Zn–Zn": 2.66, "Ir–Zn": 2.71, "Ti–Zn": 2.71}, "neighbours": {"Ti1": "8 Zn at 2.71 Å and 4 Ti (2 at 2.97 and 2 at 3.08 Å) [cuboctahedron]", "Ti2 and Ti4": "4 Ir at 2.58 to 2.59 Å, 6 Zn at 2.84 to 3.04 Å and 2 Ti at 2.97 Å", "Ti3": "8 Zn (4 at 2.84 and 4 at 2.88 Å) and 5 Ti (2 at 2.97, 2 at 3.00 and 1 at 3.08 Å)", "Ti5": "2 Ir at 2.51 Å (73° apart), 6 Zn (2 at 2.78, 2 at 2.79 and 2 at 2.89 Å) and 4 Ti (1 at 2.94, 2 at 2.97 and 1 at 3.00 Å) [anticuboctahedron]", "Ir": "6 Ti (2 at 2.51, 2 at 2.58 and 2 at 2.59 Å), 3 Zn (1 at 2.71, 1 at 2.73 and 1 at 2.86 Å) and 2 Ir at 2.97 Å", "Zn1": "4 Ir at 2.86 Å, 2 Zn at 2.97 Å and 8 Ti (4 at 3.02 and 4 at 3.04 Å)", "Zn2": "3 Zn (1 at 2.66 and 2 at 2.97 Å), 1 Ir at 2.73 Å and 8 Ti (2 at 2.78, 4 at 2.84 and 2 at 2.89 Å) [anticuboctahedron]", "Zn3": "8 Ti at 2.71 to 2.88 Å, 1 Ir at 2.71 Å and 3 Zn (1 at 2.77 and 2 at 2.97 Å) [anticuboctahedron]"}, "lowest_mixture_of_other_formulas": [{"formula": "TiZn2", "space_group": "P6_3/mmc", "share_of_atoms": 0.562, "formation_energy_eV_per_atom": -0.29, "structure_is_from": "the Materials Project"}, {"formula": "Ti2Ir", "space_group": "I4/mmm", "share_of_atoms": 0.312, "formation_energy_eV_per_atom": -0.781, "structure_is_by_analogy": true}, {"formula": "TiIr", "space_group": "Cmmm", "share_of_atoms": 0.125, "formation_energy_eV_per_atom": -0.957, "structure_is_from": "OQMD"}], "energy_above_that_mixture_meV_per_atom": 45}, "structure": {"cell": {"a": 12.93, "b": 19.501, "c": 2.972}, "sites": [["Ti", "2a", 0, 0, 0], ["Ti", "4g", 0.2947, 0, 0], ["Ti", "4i", 0, 0.158, 0], ["Ti", "4i", 0, 0.3653, 0], ["Ti", "8p", 0.2307, 0.1757, 0], ["Ir", "8q", 0.1569, 0.3967, 0.5], ["Zn", "2c", 0.5, 0, 0.5], ["Zn", "8q", 0.1029, 0.2613, 0.5], ["Zn", "8q", 0.1391, 0.071, 0.5]], "relaxed_in": "r²SCAN", "before_relaxation": {"source": "a calculated one from the Alexandria database", "space_group": "Cmmm", "cell": {"a": 13.019, "b": 19.628, "c": 2.981}, "sites": [["Ti", "2a", 0, 0, 0], ["Ti", "4g", 0.291, 0, 0], ["Ti", "4i", 0, 0.1587, 0], ["Ti", "4i", 0, 0.364, 0], ["Ti", "8p", 0.2321, 0.176, 0], ["Ir", "8q", 0.1564, 0.3973, 0.5], ["Zn", "2c", 0.5, 0, 0.5], ["Zn", "8q", 0.1033, 0.2606, 0.5], ["Zn", "8q", 0.1371, 0.0726, 0.5]]}}, "run_times": {"relaxation_and_ground_state": ["The learned potential PET-MAD, first guess at the structure, which DFT may not use (24 atoms): 12 s on 4 vCPUs (AMD EPYC).", "r²SCAN single point (24 atoms, 32 k-points, spin-polarised): 72 s on 4 vCPUs (Intel Xeon).", "r²SCAN single point, 23 runs: from 15 s (24 atoms, 126 k-points, light settings) to 13 min (96 atoms, 96 k-points, spin-polarised) on 16 vCPUs, summing to 48 min.", "r²SCAN relaxation, 2 runs (spin-polarised): 80 s (24 atoms, 126 k-points, 5 steps) and 7.5 min (96 atoms, 36 k-points, 4 steps) on 16 vCPUs (Intel Xeon).", "r²SCAN single point with band energies (24 atoms, 384 k-points, bands at 130 k-points, spin-polarised): 2.6 min on 16 vCPUs (Intel Xeon).", "r²SCAN single point with density of states (24 atoms, 90 k-points, 720-point k-mesh for the density of states, spin-polarised): 85 s on 16 vCPUs (Intel Xeon).", "r²SCAN+SOC single point with density of states (24 atoms, 90 k-points, 720-point k-mesh for the density of states): 7.0 min on 16 vCPUs (Intel Xeon).", "Together these used 18 vCPU-hours."]}}